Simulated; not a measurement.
{"title": "Selective deposition: the packing of a layer of BuCCH [1-hexyne] on bare Mo(110)", "series": [{"series": "Selective deposition: a layer of BuCCH [1-hexyne] on each surface", "what_changes": "the surface"}, {"series": "Selective deposition: a layer of each inhibitor on bare Mo(110)", "what_changes": "the inhibitor"}], "layer": "a layer of C₆H₉ from BuCCH, held by C–Mo bonds", "equation": "BuCCH → C₆H₉* + ½ H₂", "notation": "A star marks what is bound to the surface.", "method": {"slab": "The slab was cut from the bulk crystal, with 4 atomic layers. The lowest 2 are held at the bulk's places. Its pattern was then repeated in a wider cell. For this record DFT relaxed all but the 44 held atoms of the slab's 88 (Mo₈₈), in a periodic cell of 12.96 by 13.34 Å at 117° (1.54 nm²) that is 27.5 Å high.", "dft": "Plane-wave PAW DFT, with a cutoff of 510 eV (around which the plane waves fade out), a 2×2 mesh of k-points shifted from Γ by 0.5 and 0.5 of a step, Gaussian smearing of 0.2 eV and a dipole correction. Each gas is one molecule in a box, at the same cutoff. Structures were converged on r²SCAN+rVV10's own forces, nearly always to 0.04 eV/Å, and to 0.1 unless a doubt says otherwise, by our optimiser, in which a learned potential only chooses the next point. Each energy is then a single point with a search for lower electronic states, magnetic ones included. The values in optB88-vdW, rev-vdW-DF2 and RPBE are such single points on r²SCAN+rVV10's structures, and not those methods' own minima or saddles. RPBE has no dispersion term, so can put a state that dispersion binds, as it does a large adsorbed molecule, far too high.", "form": "Its form is the product of a first reaction on the clean face: scission of its C–H bond. Our rule on r²SCAN+rVV10's rates picked it as the likeliest to last, of the forms that were calculated. The hydrogen that it leaves on the face is taken to go as H₂, with no barrier calculated. The fragment may well go on to lose more, which this layer leaves out.", "search": "Molecules were added one at a time, from 981 starts in all, which the potential PET-MAD (PET-MAD-S 1.6, learned from r²SCAN without spin), with D3(BJ) added, relaxed and ranked. The molecules could change their sites, and evenly spaced starts were tried too. The best were also annealed from 450 K with a second learned potential. At each listed coverage DFT took a few steps from the best few of each search, and relaxed the lowest. A lower packing may exist."}, "known_errors": ["This method's transition states missed our check against measurements: r²SCAN+rVV10 put 18 of 19, mostly of small molecules on silicon and metals, lower against the gas than experiments do, and was off by 0.38 eV on average (76% of their mean size, or 3.7 decades in a rate at 250 °C), and rev-vdW-DF2 by 0.30 eV (59%). A second check judged r²SCAN+rVV10's mean errors by pass marks that we fixed beforehand. Its measurements are mostly of small molecules, and its desorptions mostly of weakly bound ones, near 200 K. The 55 free-energy barriers to desorption from metals were 22% off, mostly too high, which passes, but is no better than guessing one value for all (rev-vdW-DF2 was 30% off, mostly too low, and misses). Without Au and Ag r²SCAN+rVV10's error is 32%, which would miss. The 31 on bare oxides and graphite were 18% off, which passes (rev-vdW-DF2 was 29% off, and misses). The 20 prefactors of desorption were 1.5 decades off, mostly too high, which only just passes, but is no better than guessing one value for all. The 16 free-energy barriers to a first reaction on metals were 26% off, mostly too low, which misses (rev-vdW-DF2 was 26% off, mostly too low, and misses). The 14 free-energy barriers to a layer's decomposition on metals were 51% off, mostly too high, which misses, and is no better than guessing one value for all (rev-vdW-DF2 was 50% off, and misses). The worst was four times too high, in a perfect layer that left its fragments no free site, and 3 more layers gave no value. The 10 chances that a precursor reacts at a collision were 4.2 decades off, too high in 8, which misses, and is no better than guessing one value for all (rev-vdW-DF2 was 4.0 decades off, too high in 8, and misses). About half of those references are our estimates from the dose that saturates a face, whereas the calculation is for its best site. The 12 chances that H₂ or CH₄ reacts at a collision with a metal were 1.6 decades off, too high in 12, which passes (rev-vdW-DF2 was 1.0 decades off, too high in 10, and passes). The 43 full layers' densities were 27% off, which misses. On metals the outcome was right for 42 of 43 molecules that react on heating, and 18 of 27 that leave whole, which misses. Another 5 of its slowest cases hadn't ended. No rate was checked for a precursor of Mo, Ru or Hf, on a native oxide, or for any precursor on a layer.", "Of 30 random early layers that were searched again, twice as hard and from another seed, 28 (nine on conductors) were compared in r²SCAN+rVV10, as the other two had since been given another form. The full layer's count changed in 10 (36%), by one molecule in seven and by two in three, so its density is rough. At the same coverage the mean energy of adding moved by 0.05 eV on average (4% of its mean size), either way. The first molecule's moved by over 0.1 eV in five, and by 0.69 eV (32%) at most.", "Every molecule takes one form, that of the first on the clean face, and counts only if it lies about as close to the face as that. Later reactions, such as further bonds to the face or cross-links, are left out, as are the barriers to adding each molecule. The cell holds a whole number of molecules, so the density comes in steps of 0.65 per nm². A real layer has disorder and gaps that so small a cell can't show.", "Energies are electronic ones, extrapolated to no smearing, with no zero-point, thermal or entropy terms and no spin–orbit coupling. They hold for this slab and coverage, and the slab's size wasn't varied for this case.", "These are calculated steps on ideal slabs, and no forecast of whether or where a film grows, even where the methods agree. A rule that we built on such steps called 22 of 50 published cases of selective deposition rightly (44%), where always saying “no selectivity” gets 25."], "coverages": {"about": "An energy of adding is the equation's, for each molecule that was added since the row before, and is negative where that is favourable. Heights are those of each molecule's top atom above the clean face's four highest heavy atoms. The hidden share and the widest opening (a circle's diameter) are of the molecules' van der Waals spheres, seen from straight above. The spacing is the mean distance to the nearest molecule's foot. Charges are Bader's, for each molecule's largest fragment. All but the energies are r²SCAN+rVV10's.", "in_order": [{"molecules": 0, "per_nm2": 0.0, "dipole_e_Å": 0.1, "work_function_eV": 4.76}, {"molecules": 1, "per_nm2": 0.7, "energy_of_adding_eV": {"r²SCAN+rVV10": -3.98, "rev-vdW-DF2": -3.68, "optB88-vdW": -3.56, "RPBE": -2.33}, "bonds_to_the_face": {"C–Mo": {"for_each_molecule": 6.0, "mean_Å": 2.19}}, "heights_Å": [4.9], "spacing_Å": 13.0, "hidden_share": 0.23, "widest_opening_Å": 8.9, "charge_e": -1.4, "dipole_e_Å": 0.51, "work_function_eV": 4.28}, {"molecules": 2, "per_nm2": 1.3, "bonds_to_the_face": {"C–Mo": {"for_each_molecule": 6.0, "mean_Å": 2.2}}, "heights_Å": [5.0, 5.4], "spacing_Å": 5.2, "hidden_share": 0.41, "widest_opening_Å": 7.9, "charge_e": -1.4, "dipole_e_Å": 0.64, "work_function_eV": 4.12}, {"molecules": 3, "per_nm2": 2.0, "bonds_to_the_face": {"C–Mo": {"for_each_molecule": 6.0, "mean_Å": 2.2}}, "heights_Å": [5.0, 5.1, 5.3], "spacing_Å": 5.3, "hidden_share": 0.63, "widest_opening_Å": 4.4, "charge_e": -1.41, "dipole_e_Å": 0.88, "work_function_eV": 3.82}, {"molecules": 4, "per_nm2": 2.6, "bonds_to_the_face": {"C–Mo": {"for_each_molecule": 6.0, "mean_Å": 2.2}}, "heights_Å": [4.9, 5.0, 5.2, 5.7], "spacing_Å": 4.9, "hidden_share": 0.79, "widest_opening_Å": 2.7, "charge_e": -1.4, "dipole_e_Å": 0.94, "work_function_eV": 3.74}, {"molecules": 5, "per_nm2": 3.3, "bonds_to_the_face": {"C–Mo": {"for_each_molecule": 6.0, "mean_Å": 2.2}}, "heights_Å": [5.5, 5.5, 5.7, 5.9, 6.3], "spacing_Å": 4.4, "hidden_share": 0.89, "widest_opening_Å": 2.3, "charge_e": -1.38, "dipole_e_Å": 0.86, "work_function_eV": 3.82}, {"molecules": 6, "per_nm2": 3.9, "bonds_to_the_face": {"C–Mo": {"for_each_molecule": 6.0, "mean_Å": 2.2}}, "heights_Å": [5.3, 5.6, 5.7, 6.2, 7.0, 7.7], "spacing_Å": 3.9, "hidden_share": 0.95, "widest_opening_Å": 1.4, "charge_e": -1.35, "dipole_e_Å": 0.93, "work_function_eV": 3.74}, {"molecules": 7, "per_nm2": 4.6, "bonds_to_the_face": {"C–Mo": {"for_each_molecule": 5.9, "mean_Å": 2.2}}, "heights_Å": [6.3, 6.7, 7.1, 7.1, 7.4, 7.6, 7.7], "spacing_Å": 3.5, "hidden_share": 0.98, "widest_opening_Å": 1.0, "charge_e": -1.3, "dipole_e_Å": 0.98, "work_function_eV": 3.68}, {"molecules": 8, "per_nm2": 5.2, "bonds_to_the_face": {"C–Mo": {"for_each_molecule": 5.8, "mean_Å": 2.21}}, "heights_Å": [6.8, 7.0, 7.5, 7.5, 7.5, 7.7, 7.8, 7.8], "spacing_Å": 3.5, "hidden_share": 0.98, "widest_opening_Å": 0.6, "charge_e": -1.27, "dipole_e_Å": 1.09, "work_function_eV": 3.55}, {"molecules": 9, "per_nm2": 5.9, "is": "the full layer", "bonds_to_the_face": {"C–Mo": {"for_each_molecule": 5.7, "mean_Å": 2.21}}, "heights_Å": [7.0, 7.5, 7.6, 7.7, 7.7, 7.7, 7.8, 7.9, 7.9], "spacing_Å": 3.5, "hidden_share": 0.99, "widest_opening_Å": 0.6, "charge_e": -1.22, "dipole_e_Å": 1.15, "work_function_eV": 3.49}, {"molecules": 10, "per_nm2": 6.5, "is": "one more than the full layer", "bonds_to_the_face": {"C–Mo": {"for_each_molecule": 5.4, "mean_Å": 2.21}}, "heights_Å": [7.1, 7.5, 7.6, 7.7, 7.7, 7.8, 7.8, 8.0, 8.1, 8.1], "spacing_Å": 3.2, "hidden_share": 1.0, "widest_opening_Å": 0.1, "charge_e": -1.15, "dipole_e_Å": 1.23, "work_function_eV": 3.38}]}, "full_layer": {"criterion": "By our own criterion the layer is full once further molecules would each gain over 2.0 eV less than the first, on average. That is, roughly and within bounds of our own, how much more weakly a molecule could bind and still be taken up and stay at 200 °C.", "molecules": 9, "per_nm2": 5.9, "count_by_each_method_among_the_listed_coverages": {"r²SCAN+rVV10": 9, "rev-vdW-DF2": 9, "optB88-vdW": 9, "RPBE": 7}}, "values": [{"quantity": "the energy of adding the first molecule", "eV": {"r²SCAN+rVV10": -3.98, "rev-vdW-DF2": -3.68, "optB88-vdW": -3.56, "RPBE": -2.33}, "agreement": "The slab's 3 methods with dispersion agree on the sign, and span 0.42 eV, or 11% of r²SCAN+rVV10's value. RPBE, without dispersion, has the same sign as r²SCAN+rVV10."}, {"quantity": "the mean energy of adding a molecule, up to the full layer", "eV": {"r²SCAN+rVV10": -3.32, "rev-vdW-DF2": -3.07, "optB88-vdW": -3.05, "RPBE": -1.54}, "agreement": "The slab's 3 methods with dispersion agree on the sign, and span 0.27 eV, or 8% of r²SCAN+rVV10's value. RPBE, without dispersion, has the same sign as r²SCAN+rVV10."}], "notes": ["On a 3×3 mesh of k-points, r²SCAN+rVV10 moves the first molecule's energy by -0.01 eV (0%).", "On a 3×3 mesh of k-points, r²SCAN+rVV10 moves the full layer's mean energy by +0.00 eV (0%)."], "structure": {"about": "The full layer as r²SCAN+rVV10 relaxed it, in Å, without the hydrogens on carbon. The vacuum lies along +z.", "cell_in_the_plane": [[12.96, 0.0], [-6.1, 11.86]], "molecules": ["C 0.65 -1.57 13.96; C 1.61 -0.60 14.15; C 2.08 0.02 15.44; C 2.62 -1.03 16.40; C 3.02 -0.47 17.76; C 1.86 0.11 18.55", "C 9.91 8.15 13.93; C 10.25 6.84 14.27; C 10.26 6.27 15.67; C 10.72 7.25 16.74; C 10.57 6.66 18.13; C 10.93 7.64 19.24", "C -0.16 11.29 13.95; C 0.83 12.21 14.30; C 1.35 12.23 15.73; C 0.29 12.18 16.83; C 0.95 12.15 18.20; C -0.02 12.06 19.37", "C 4.63 2.68 14.07; C 4.34 3.99 14.36; C 4.30 4.81 15.64; C 4.37 4.06 16.98; C 4.43 5.05 18.14; C 4.41 4.40 19.52", "C 3.12 10.22 13.96; C 2.17 9.23 14.16; C 1.51 8.76 15.43; C 2.44 8.64 16.63; C 1.66 8.47 17.93; C 2.53 8.52 19.17", "C -0.43 4.54 14.04; C 0.74 4.12 14.53; C 1.17 3.76 15.90; C 0.95 4.83 16.97; C 0.88 4.19 18.35; C 0.89 5.17 19.51", "C -0.60 1.56 13.94; C -1.53 0.61 14.28; C -1.83 0.16 15.70; C -1.45 1.12 16.82; C -1.97 0.59 18.16; C -1.50 1.37 19.37", "C 5.09 7.80 14.04; C 6.31 7.50 14.52; C 7.01 7.53 15.84; C 6.31 8.27 16.97; C 7.11 8.16 18.26; C 6.41 8.75 19.48", "C -3.62 2.90 14.08; C -4.77 3.36 14.56; C -5.39 3.58 15.89; C -4.45 3.48 17.08; C -5.16 3.86 18.37; C -4.32 3.69 19.63"], "atoms_of_the_face_that_they_are_bonded_to": "Mo 6.14 6.46 12.63; Mo 4.22 11.35 12.72; Mo 3.80 8.57 12.71; Mo 3.50 5.85 12.70; Mo 7.92 1.64 12.74; Mo 1.52 10.80 12.61; Mo 1.14 8.05 12.61; Mo 0.89 5.47 12.60; Mo 5.78 3.89 12.61; Mo 5.26 1.18 12.87; Mo -1.17 10.21 12.66; Mo -1.47 7.57 12.57; Mo -1.89 4.96 12.77; Mo 3.05 3.24 12.67; Mo 2.64 0.55 12.62; Mo -3.75 9.61 12.74; Mo 8.73 6.86 12.60; Mo 8.38 4.28 12.63; Mo 0.42 2.81 12.77; Mo -0.01 0.02 12.61; Mo 6.49 9.08 12.78; Mo 10.64 2.15 12.76"}, "run_times": ["search for a layer's packing with the learned potential PET-MAD and D3(BJ), 10 runs (103 to 238 atoms): 315 to 1,276 s each on 32 vCPUs (AMD EPYC, Intel Xeon).", "r²SCAN+rVV10 relaxation, with the learned potential PET-MAD choosing the steps, 3 runs (88 to 208 atoms): 139 to 458 s each on 16 vCPUs (AMD EPYC).", "r²SCAN+rVV10 single point, with a search for lower electronic states, 13 runs (88 to 238 atoms): 854 to 3,298 s each on 16 vCPUs (AMD EPYC, Intel Xeon).", "anneals by molecular dynamics, and relaxations with a learned potential, and not DFT, 10 runs (103 to 238 atoms): 131 to 220 s each on one shared H100.", "r²SCAN+rVV10 start of a relaxation, with the learned potential PET-MAD choosing the steps, 50 runs (103 to 238 atoms): 162 to 1,311 s each on 16 vCPUs (AMD EPYC, Intel Xeon).", "r²SCAN+rVV10 relaxation of a molecule in the DFT code, with the learned potential PET-MAD choosing the steps, 2 runs (2 to 16 atoms): 13 to 23 s each on 8 vCPUs (AMD EPYC).", "r²SCAN+rVV10 single point of a molecule in the DFT code, with a search for lower electronic states, 2 runs (2 to 16 atoms): 14 to 41 s each on 8 vCPUs (AMD EPYC).", "search for a layer's weakest molecule with the learned potential PET-MAD and D3(BJ) (223 atoms): 140 s on 16 vCPUs (AMD EPYC).", "rev-vdW-DF2 single point, with a search for lower electronic states, 11 runs (88 to 238 atoms): 382 to 2,183 s each on 16 vCPUs (AMD EPYC, Intel Xeon).", "optB88-vdW single point, with a search for lower electronic states, 11 runs (88 to 238 atoms): 467 to 1,929 s each on 16 vCPUs (AMD EPYC, Intel Xeon).", "RPBE single point, with a search for lower electronic states, 11 runs (88 to 238 atoms): 465 to 679 s each on 16 vCPUs (AMD EPYC, Intel Xeon).", "rev-vdW-DF2 single point of a molecule in the DFT code, with a search for lower electronic states, 2 runs (2 to 16 atoms): 14 to 91 s each on 8 vCPUs (AMD EPYC, Intel Xeon).", "optB88-vdW single point of a molecule in the DFT code, with a search for lower electronic states, 2 runs (2 to 16 atoms): 14 to 93 s each on 8 vCPUs (AMD EPYC, Intel Xeon).", "RPBE single point of a molecule in the DFT code, with a search for lower electronic states, 2 runs (2 to 16 atoms): 7 to 45 s each on 8 vCPUs (AMD EPYC, Intel Xeon).", "r²SCAN+rVV10 single point, with a search for lower electronic states, 3 runs (88 to 223 atoms): 852 to 1,234 s each on 32 vCPUs (AMD EPYC, Intel Xeon)."]}